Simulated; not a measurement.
{"formula": "CsBiCrCl6", "space_group": "C2", "property": "refractive index and optical absorption", "method": {"name": "r²SCAN+U+rVV10 by independent particles, moved to HSE06's gap, without excitons, local fields, phonons or spin–orbit coupling", "program": "dft", "known_error": "We have no test on magnets, and in our tests on 54 other crystals with direct gaps over 1.2 eV, it missed the refractive index measured below the gap by 3% on average."}, "notes": ["In a magnet one shift for all transitions is crude, and those within an ion's own shell, which colour many such crystals, are missing. If p, d or f levels of Bi form a band edge, spin–orbit coupling mixes them, which can brighten a weak or forbidden transition, though not one that parity forbids, and can shrink the spread between polarisations.", "Spin–orbit coupling, which is left out, narrows the band gap by an estimated 0.21 eV, and may move the onsets by as much.", "The onsets share the error of HSE06's gap. In our tests on 44 magnetic insulators of 3d metals, HSE06 missed the measured gap, mostly an edge of absorption, by 0.7 eV on average, and was usually too wide.", "Coordinates of k are in the reciprocal axes of the conventional cell.", "The remaining notes are on the crystal's structure and ground state.", "In our tests on five chlorides and bromides, the gap in r²SCAN with a U was up to 1.5 eV too narrow.", "With spin–orbit coupling a gap in r²SCAN+U+rVV10 is usually too narrow, so it needn't be nearer the real one than the gap without.", "r²SCAN+U+rVV10 can choose the wrong magnetic order, or give one to a crystal that really has none."], "caution": "The crystal's structure or ground state is in some doubt; see the notes after the results.", "structure": {"cell": {"a": 6.959, "b": 11.563, "c": 7.621, "beta": 92.85}, "sites": [["Cs", "2a", 0, 0, 0], ["Bi", "2b", 0, 0.3422, 0.5], ["Cr", "2b", 0, 0.6809, 0.5], ["Cl", "4c", 0.1291, 0.534, 0.6943], ["Cl", "4c", 0.1689, 0.8263, 0.6781], ["Cl", "4c", 0.1878, 0.2013, 0.7203]], "relaxed_in": "r²SCAN+U+rVV10 (U = 1 eV on Cr)", "starting_structure": "a calculated one from the Alexandria database"}, "values": {"refractive_index_at_long_wavelengths": 1.73, "electronic_permittivity": 3.01, "refractive_index_at_589_nm": 1.77, "refractive_index_at_589_nm_by_polarisation": {"at 21° from c": 1.74, "along b": 1.78, "at 23° from a": 1.79}, "birefringence_at_long_wavelengths": 0.042, "birefringence_at_589_nm": 0.048, "abbe_number": 30, "onset_of_direct_absorption_at_1_per_μm_eV": 3.32, "onset_above_band_gap_eV": 0.06, "onset_of_direct_absorption_at_10_per_μm_eV": 5.76, "direct_absorption_at_589_nm_per_μm": 0, "efficiency_of_an_ideal_solar_cell_0.5_μm_thick_by_direct_absorption_percent": 0.7}, "ground_state": {"method": "r²SCAN+U+rVV10", "program": "dft", "energy_above_hull_meV_per_atom": 63, "magnetic_order": "ferromagnetic", "kind_of_order_is_decided_in_this_method": false}, "notes_on_the_results": {"notes": ["Every transition is moved up by 1.59 eV, which makes the least direct gap 3.28 eV, as in HSE06. The band gap in HSE06 is 3.26 eV, and without phonons nothing is absorbed between the two.", "The transition across r²SCAN+U+rVV10's least direct gap, at the zone-boundary point k = (0, 1, 0.5), is weak: its Kane energy 2|p|²/m is 0.03 eV, as a mean over polarisations. The first transition at that point whose mean Kane energy is 1 eV or more lies 2.90 eV higher.", "Some polarisation reaches 1 per μm at 3.28 eV, and each has done so by 5.10 eV. But they don't all reach it at once until 5.44 eV.", "Up to 10 eV, the mean ε₂, smoothed by 0.1 eV, has peaks of 0.35 at 4.4 eV, 0.52 at 5.4 eV and 5.5 at 7.5 eV.", "The remaining notes are on the crystal's structure and ground state.", "The magnetic order is undecided, since the lowest states are too close to rank with confidence.", "The gap depends on the order: in r²SCAN+U+rVV10 and on the same k-points, another state, with opposed spins and no net moment, has a gap that is 0.08 eV wider."]}, "run_times": {"this_property": ["HSE06 single point with band energies (9 atoms, 3×3×3 k-mesh, bands at 5 k-points, spin-polarised): 47 s on 16 vCPUs (Intel Xeon).", "r²SCAN+U+rVV10 single point with independent-particle optics (9 atoms, 128 k-points, 64-point k-mesh for the optics, 100 bands, k·p interpolation between the k-points, spin-polarised): 49 s on 16 vCPUs (Intel Xeon).", "r²SCAN+U+rVV10 single point with independent-particle optics (9 atoms, 128 k-points, 1 k-point for the optics, 24 empty bands, spin-polarised): 74 s on 16 vCPUs (Intel Xeon).", "Together these used 45 vCPU-minutes."]}}